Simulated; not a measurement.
{"formula": "Rb3NpPu3Te8", "space_group": "R-3m", "property": "refractive index and optical absorption", "method": {"name": "r²SCAN+rVV10 by independent particles, moved to HSE06's gap, without excitons, local fields, phonons or spin–orbit coupling", "program": "dft"}, "notes": ["The remaining notes are on the crystal's structure and ground state.", "A partly filled 5f shell has several states in r²SCAN, and a calculation can end in one that is up to 0.1 eV per atom above the lowest, with another gap and another ranking of the magnetic orders.", "The ground state's moments on neptunium and plutonium are the spins alone, without the orbital moments that spin–orbit coupling brings. The real moments on neptunium and plutonium, and their order, may be quite different, or they may vanish.", "Spin–orbit coupling, which is left out, splits the 5f bands of neptunium and plutonium, and may change the band gap markedly.", "With moments on an open 5f shell, the gap in r²SCAN+rVV10 was typically one to two thirds of HSE06's in our tests, both without spin–orbit coupling, which may narrow them.", "r²SCAN+rVV10 can choose the wrong magnetic order, or give one to a crystal that really has none."], "caution": "Some of these results are doubtful; see the notes after them.", "values": {"refractive_index_at_589_nm": null, "onset_of_direct_absorption_at_1_per_μm_eV": null}, "structure": {"cell": {"a": 9.094, "c": 25.488}, "sites": [["Rb", "9d", 0.5, 0, 0.5], ["Np", "3a", 0, 0, 0], ["Pu", "9e", 0.5, 0, 0], ["Te", "6c", 0, 0, 0.2655], ["Te", "18h", 0.163, 0.837, 0.0666]], "relaxed_in": "r²SCAN+rVV10", "starting_structure": "a calculated one from the Alexandria database"}, "ground_state": {"method": "r²SCAN+rVV10", "program": "dft", "energy_above_hull_meV_per_atom": 37, "magnetic_order": "antiferromagnetic"}, "notes_on_the_results": {"notes": ["The DFT code lacked the memory to interpolate this spectrum, and summed it over its coarse mesh of k-points alone, so its values can be far off.", "The DFT code lacked the memory to interpolate between k-points, and summed over this coarse mesh's own, so these values can be far off. So none of the figures in these notes is given as a value.", "Optical spectrum by independent particles, in the DFT code with r²SCAN+rVV10, without excitons, local fields, phonons or spin–orbit coupling. Every transition is moved up by 1.03 eV, which makes the least direct gap 1.66 eV, as in HSE06. The band gap in HSE06 is 1.48 eV, and without phonons nothing is absorbed between the two.", "The transition across r²SCAN+rVV10's least direct gap is forbidden or nearly so: its Kane energy 2|p|²/m is under 0.01 eV. The first one at that point whose mean Kane energy is 1 eV or more lies 2.24 eV higher.", "Averaged over polarisations, absorption reaches 1 per μm (10⁴ cm⁻¹) at 1.72 eV, which is 0.24 eV above the band gap of 1.48 eV, and 10 per μm at 2.35 eV. At 589 nm (2.10 eV) it is 4.6 per μm.", "Some polarisation reaches 1 per μm at 1.67 eV, and at 2.48 eV all of them do, a spread of 0.81 eV. By axis, it is first reached at 1.67 eV across c and 2.48 eV along c.", "Up to 9 eV, the mean ε₂, smoothed by 0.1 eV, has peaks of 5.0 at 3.8 eV, 5.5 at 4.9 eV and 7.5 at 7.3 eV.", "With the ions held, the mean permittivity is 6.09 in the static limit, for a long-wave index of 2.47 and a birefringence of 0.360. At 589 nm the mean refractive index is 2.74 (2.90 across c and 2.40 along c), with a birefringence of 0.624. That photon's energy lies above the direct gap, so the index there is the real part of a complex one, and can change fast with the wavelength. The mean index doesn't rise from 656 nm to 486, where it is 2.71 and 2.58, so it has no Abbe number.", "Sunlight (AM1.5G) offers 29.6 mA/cm² above the band gap of 1.48 eV, of which a film 500 nm thick on a mirror, with no reflection at its front, absorbs 22.1 by direct transitions. With only the radiative loss of a perfect absorber with that gap, the film's efficiency would be 23.9%.", "The shift exceeds the gap that it corrects, so the strength of the absorption near the edge is uncertain. In a magnet one shift for all transitions is crude, and those within an ion's own shell, which colour many such crystals, are missing. Its magnetic order, with its orbitals, has less symmetry than the given structure, and so adds to any difference between polarisations. Domains, or warmth, would average that part out. With Np and Pu, spin–orbit coupling could lower the edge by anything from almost nothing to about 1.2 eV, and no value from this spectrum is corrected for that. If p, d or f levels of Np, Pu and Te form a band edge, spin–orbit coupling mixes them, which can brighten a weak or forbidden transition, though not one that parity forbids, and can shrink the spread between polarisations. r²SCAN+rVV10 misplaces the f levels of Np and Pu, so the transitions from or to them are unreliable.", "The order of its spins splits polarisations that the given structure makes alike, so the spread of the onsets is unsure, and the birefringence may owe something to that order."], "on_the_method": {"known_error": "Our tests don't cover a spectrum that fails its checks."}}, "run_times": {"this_property": ["HSE06 single point with band energies, with its SCF unconverged, 2 runs (30 atoms, 4 k-points, bands at 4 k-points, spin-polarised): 4.5 to 9.9 min each on 32 vCPUs (Intel Xeon).", "HSE06 single point with band energies, 2 runs (30 atoms, 4 k-points, bands at 4 k-points, spin-polarised): 57 to 74 min each on 32 vCPUs (Intel Xeon).", "PBEsol+U single point, with its SCF unconverged, 2 runs (30 atoms, 3 k-points, spin-polarised): 15 to 22 min each on 4 vCPUs (Intel Xeon).", "PBEsol+U single point (30 atoms, 3 k-points, spin-polarised): 4.3 min on 16 vCPUs (Intel Xeon).", "PBEsol+U search for the lowest filling of the orbitals, with its SCF unconverged (30 atoms, 3 k-points, spin-polarised, light settings): 15 min on 4 vCPUs (Intel Xeon).", "r²SCAN+rVV10 single point with independent-particle optics, with its SCF unconverged, 2 runs (30 atoms, 32 k-points, spin-polarised): 32 min (297 empty bands) and 34 min (1 k-point for the optics, 149 empty bands) on 16 vCPUs (Intel Xeon).", "r²SCAN+rVV10 single point with independent-particle optics (30 atoms, 32 k-points, 297 empty bands, spin-polarised): 65 min on 16 vCPUs (Intel Xeon).", "r²SCAN+rVV10 single point with independent-particle optics (30 atoms, 32 k-points, 1 k-point for the optics, 149 empty bands, spin-polarised): 31 min on 32 vCPUs (Intel Xeon).", "Together these used 133 vCPU-hours."]}}